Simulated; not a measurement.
{"formula": "La4RuCd", "space_group": "F-43m", "property": "orbital make-up of the electronic states", "method": {"name": "r²SCAN, with Löwdin's projections of the states", "program": "our DFT code", "known_error": "In our tests on 61 crystals, our DFT code and VASP agreed within 0.05 eV on a centre and 1 point on a share nine times in ten, but another choice of orbitals often changes a share by 10 to 60% of itself, and typically moves a centre by 0.1 eV, or by 0.3 for an early metal's d and 0.7 for a metal's p."}, "notes": ["Our DFT code projects the states on free atoms' orbitals, made orthogonal by Löwdin's method, and our own script averages over energy, so counts and shares are approximate.", "A shell's centre is the mean energy of the middle 80% of its filled states, over all its element's atoms, and its marks are the means around their 10% and 90% points. Its count includes its share of the bonds, so a formally empty shell has one too.", "In our tests against measurement (in arXiv:1505.05245 and arXiv:2007.11150), r²SCAN put the d states of Zn and Cd 1.6 to 3.2 eV too high.", "Energies are from the Fermi level, and states are counted down to −12 eV, or −17 for La 5d and Cd 4d. A shell may have gaps between its marks, so its centre is a mean and needn't be a level. Weight in a distant band can pull a mark far out, and the centre too.", "Densities of states are of both spins, and are converged to about 5%, except beside narrow peaks and in dips. Those at the Fermi level are averaged over about 0.1 eV, so beside a steep edge they take in its tail.", "The rest of the states lies in shells that aren't named, such as most elements' outer s, or in no orbital, as between the atoms. Most metals' empty p shells aren't projected on, so their neighbours' counts and shares take in part of that weight.", "The d shell of La is wide enough to take in part of the neighbours' states, so its weight in the filled states and at the Fermi level can be too high.", "The f shell of La is empty in the free atom, so its count is mixed in from other states, and its weight in the filled states and at the Fermi level depends much on the projection."], "values": {"filled_shells": {"La 5d": {"electrons_per_atom": 2.3, "centre_eV": -1.39, "lower_mark_eV": -2.9, "upper_mark_eV": -0.2}, "La 4f": {"electrons_per_atom": 0.2, "centre_eV": -1.28, "lower_mark_eV": -2.5, "upper_mark_eV": -0.2}, "Ru 4d": {"electrons_per_atom": 7.4, "centre_eV": -2.07, "lower_mark_eV": -2.6, "upper_mark_eV": -1.2}, "Cd 4d": {"electrons_per_atom": 9.9, "centre_eV": -8.69, "lower_mark_eV": -9.0, "upper_mark_eV": -8.4}}, "states_at_the_fermi_level_per_eV_per_atom": 0.98, "mean_states_per_eV_per_atom_in_ranges_from_the_fermi_level": {"−1.5 to 0 eV": 0.91, "−0.3 to 0 eV": 0.91, "0 to 0.3 eV": 0.77, "0 to 1.5 eV": 1.25}, "shares_at_the_fermi_level_percent": {"La 5d": 72, "Ru 4d": 7, "La 4f": 6, "the rest": 16}, "states_at_the_fermi_level_per_eV_per_atom_of_its_element": {"La 5d": 1.05, "La 4f": 0.084, "Ru 4d": 0.39, "Cd 4d": 0.016}}, "structure": {"cell": {"a": 14.21}, "sites": [["La", "16e", 0.0961, 0.0961, 0.0961], ["La", "24f", 0.3088, 0, 0], ["La", "24g", 0.5613, 0.25, 0.25], ["Ru", "16e", 0.886, 0.886, 0.886], ["Cd", "16e", 0.3276, 0.3276, 0.3276]], "relaxed_in": "r²SCAN", "starting_structure": "a calculated one from the Materials Project"}, "ground_state": {"method": "r²SCAN", "program": "our DFT code", "energy_above_hull_meV_per_atom": 0, "magnetic_order": "none"}, "notes_on_the_results": {"notes": ["Within 1.5 eV of the Fermi level the density of states, per eV and atom and averaged over about 0.1 eV, is highest (2.11) at the upper end of that range. Within 1.5 eV of the Fermi level it is lowest (0.60) at −1.30 eV."]}, "run_times": {"this_property": ["Our DFT code, r²SCAN single point with density of states (24 atoms, 5×5×5 k-mesh, 8×8×8 k-mesh for the density of states): 1.8 min on 16 vCPUs (AMD EPYC)."]}}